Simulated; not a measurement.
{"formula": "Ba2SrSeO6", "space_group": "Fm-3m", "property": "point defect", "of": {"defect": "Sr vacancy"}, "method": {"name": "r²SCAN supercell at one k-point, searched from several starting structures in PBEsol, corrected for its size, and set against HSE06's band edges", "program": "VASP 6.6.1, with our DFT code for the band edges and the permittivity, and pydefect 0.10.1 for the correction"}, "notes": ["At a charge of 0 or above, the vacancy's holes can bond the anions around it in many ways. So further starting structures brought those anions together, or moved one towards the empty site. The most promising new structures, if any, were also relaxed in r²SCAN, and count where it finds them clearly lower. A still lower one isn't ruled out.", "The remaining notes are on the crystal's structure and ground state.", "The gap in r²SCAN is typically 20 to 30% too narrow, by our tests."], "caution": "Some of these results are doubtful; see the notes after them.", "structure": {"cell": {"a": 8.379}, "sites": [["Ba", "8c", 0.25, 0.25, 0.25], ["Sr", "4a", 0, 0, 0], ["Se", "4b", 0.5, 0.5, 0.5], ["O", "24e", 0.2838, 0, 0]], "relaxed_in": "r²SCAN", "starting_structure": "a calculated one from the Materials Project"}, "values": {"host_band_gap_eV": 4.57, "stable_charges": null, "transition_levels": [{"charges": "+2/+1", "above_valence_band_eV": null, "below_conduction_band_eV": null}, {"charges": "+1/0", "above_valence_band_eV": null, "below_conduction_band_eV": null}, {"charges": "0/-2", "above_valence_band_eV": null, "below_conduction_band_eV": null}], "formation_energy_with_fermi_level_at_valence_band_top_eV": {"+2": null, "+1": null, "0": null, "-2": 4.68}, "formation_energy_with_fermi_level_in_mid_gap_eV": 0.12, "growth_for_these_energies": {"favours_the_defect": "most", "chemical_potentials_from_elements_at_0_K_eV": {"Sr": -5.13}, "in_equilibrium_with": ["O₂ gas at 1000 K and 1 bar", "solid BaO from the Materials Project", "solid BaSeO₃ from the Materials Project"]}, "opposite_growth": {"chemical_potentials_from_elements_at_0_K_eV": {"Sr": -4.57}, "in_equilibrium_with": ["solid BaO from the Materials Project", "solid SrO from the Materials Project", "solid BaSeO₃ from the Materials Project"], "adds_to_formation_energy_eV": 0.56}, "unpaired_electrons": {"+2": 2, "+1": 1, "0": 0, "-2": 0}}, "ground_state": {"method": "r²SCAN", "program": "our DFT code", "energy_above_hull_meV_per_atom": 0, "magnetic_order": "none"}, "notes_on_the_results": {"notes": ["Charges from +2 to −2 were calculated, in a supercell of 60 atoms whose images lie 10.3 Å apart. There, at one mean-value k-point, away from Γ, VASP relaxed 25 defect structures with PBEsol, and then, with r²SCAN, the best at each charge that the defect held. A relaxation stops, often at its first step in the second functional, once it is predicted to gain under 4 meV more in the first or 8 meV in the second, and that gain is counted. One that runs out of steps may have up to 50 meV left. The size correction (after Kumagai and Oba) uses a static permittivity of 16.8.", "Aligned by the mean electrostatic potential, HSE06's valence-band top lies 0.82 eV below r²SCAN's, and its conduction-band bottom 0.38 eV above r²SCAN's, whose gap is 3.37 eV with the supercell's settings. Unless it is said below, a deep level stays put while those edges move, so its depth changes by that edge's shift.", "At a charge of −2, its 6 nearest O (at first 2.38 Å away) move by under 0.05 Å on average. At a charge of +1, with one unpaired electron and 95% of the atoms' spin on two O, one O atom nearby moves 1.1 Å towards the site, and then has 1 O at 1.34 Å, while one other O atom moves 1.1 Å towards the site. At a charge of +2, with two unpaired electrons and 81% of the atoms' spin on two O, one O atom nearby moves 1.3 Å towards the site, and then has 1 O at 1.26 Å, while one other O atom moves 1.3 Å towards the site.", "At a charge of 0 it or the atoms near it can rearrange, but the best such structure that was found misses being stable by 0.48 eV where it comes nearest: one O atom nearby moves 1.9 Å, and then has 1 O at 1.46 Å.", "Where this defect's charge is +2 or +1, an atom has left its site, or a carrier lies some way off, so the defect has no clear centre. The size correction's point charge is then put at whichever of several places, among the defect's parts, makes the correction largest. One point charge describes so extended a defect only roughly, so those energies and their levels are less sure.", "The closed shell at a charge of 0 came out unstable beside a stable open one, from whose structure it wasn't started. So a lower form or spin of it may have been missed, and its energy and levels aren't settled.", "These numbers aren't settled, and are only for information. The charges that came out stable are +2, +1 and −2. With the Fermi level at the valence-band top, the formation energy came out at 2.79 eV at a charge of 0.", "With the Fermi level at the valence-band top, the formation energy is 3.57 eV at a charge of −1. By these runs that charge is never stable.", "O₂ is taken as no richer than at 1000 K and 1 bar, and all else is at 0 K. With the Fermi level less than 2.22 eV below the conduction-band bottom its energy is below zero, so it would form until it had pushed the Fermi level back.", "The level (+2/+1) lies inside r²SCAN's own valence band, and would leave the gap if it moved with that edge to HSE06's. Each charge's spin was chosen at a k-point that splits degenerate levels, and in PBEsol unless another came close there, so a higher one may be the true one. Only the nearest neighbours are listed, so longer bonds may be left out. HSE06 often makes so wide a gap too narrow, by a few tenths of an eV or, in the widest, by over 2 eV, so levels may lie further from one edge or both than is given, and one just inside the true gap may be missed. The edges' error also passes into the formation energies of charged states, and of those with a shallow or localised carrier.", "At one or more charges, the potentials at the distant atoms, on which the correction for the supercell's size is aligned, disagree among themselves. So that correction is unusually uncertain there, and the values that it's likeliest to spoil aren't given."], "on_the_method": {"known_error": "This sort of defect wasn't checked systematically, but donors' levels deeper than 0.1 eV were 0.4 eV from measured ones on average, and anion vacancies' 0.6 eV; formation energies were 0.5 eV off for Schottky and Frenkel pairs, nearly all in halides, and a like calculation of neutral oxygen vacancies was 0.8 eV off."}}, "run_times": {"this_property": ["Our DFT code, r²SCAN single point (10 atoms, 4×4×4 k-mesh): 4 s on 4 vCPUs (AMD EPYC 9R45).", "Our DFT code, HSE06 single point with band energies (10 atoms, 4×4×4 k-mesh, bands at 1 k-point): 20 s on 16 vCPUs (Intel Xeon).", "Our DFT code, r²SCAN single point with band energies (10 atoms, 5×5×5 k-mesh, bands at 4 k-points): 9 s on 4 vCPUs (Intel Xeon).", "Our DFT code, r²SCAN DFPT Γ-point phonons, permittivity and Born charges with their ground state (10 atoms, 4×4×4 k-mesh, further k-points of its own for the field's response): 54 s on 4 vCPUs (Intel Xeon Platinum 8488C).", "pydefect, finite-size charge corrections, 30 runs: 1 to 3 s each on 4 vCPUs, summing to 63 s.", "Its runs, timed or not, include those on the perfect crystal, and any on an element, but not those behind its hull of competing phases."]}}